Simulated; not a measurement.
{"property": "adsorption energy beyond DFT", "adsorbate": "HF", "adsorbate_name": "hydrogen fluoride", "adsorbate_formula": "HF", "surface": "bare monoclinic ZrO₂(-111)", "series": ["Adsorption of the hydrides of C, N, O and F on bare monoclinic ZrO₂(-111), changing the element", "Adsorption of the hydrogen halides on bare monoclinic ZrO₂(-111), changing the halogen", "Adsorption of fluorinating gases on bare monoclinic ZrO₂(-111), changing the gas", "Adsorption of HF on bare oxides, changing the oxide", "Adsorption of HF on monoclinic ZrO₂(-111), changing how the surface is ended"], "definition": "The energy of the slab with one adsorbate, less those of the relaxed clean slab and the free adsorbate, so that a negative one means binding. It has no zero-point, thermal or spin–orbit term.", "slab": "The slab was cut from the bulk crystal, with 3 trilayers, of which the lowest is held. Its back is bare and relaxed. Its cell has 72 O and 36 Zr, and one adsorbate on one side, which is 0.75 per nm².", "structures": "A value beyond DFT is from single points on r²SCAN+rVV10's lattice and structures, and not at its own minimum. The structure with the adsorbate is the lowest found in which it stays whole, from poses that learned potentials proposed. Its F is bonded to 1 Zr of the surface. It donates 1 hydrogen bond.", "methods": {"RPA": "Exact exchange and the RPA's correlation on PBEsol's orbitals, with PAW, cutoffs of 570 eV for the orbitals and 200 eV for the response, and the DFT code's own corrections for that cutoff and for the mesh. It takes the whole slab, without spin, in a cell 22 Å high, with the Γ point, and the free adsorbate in a box. rSE adds renormalised single excitations.", "the functionals": "Plane-wave PAW DFT, with a dipole correction and Gaussian smearing of 0.01 eV, extrapolated to none. r²SCAN+rVV10 relaxed the slabs at a cutoff of 570 eV with the Γ point. rev-vdW-DF2, RPBE-D3, HSE06-D3 and ωB97M-V are self-consistent single points on those structures, at 510 eV (570 for ωB97M-V). D3 is the dftd3 library's, with zero damping for RPBE and Becke–Johnson damping for HSE06. The free adsorbate is in a box, at Γ. The DFT code's cutoffs are the middle of a smooth edge, and its single points have its search for lower electronic states. The slab's runs have no spin, and that with the adsorbate was tested for a magnetic state."}, "known_errors": {"beyond DFT": "This sort of face and adsorbate is unchecked against measurements. Against 13 measured energies of small molecules on bare TiO₂, RPA+rSE erred by 0.23 eV (29%) on average, nearly all by binding too strongly, which missed our marks; RPA erred by 0.06 eV (8%) on average, which met our marks; r²SCAN+rVV10 erred by 0.14 eV (18%) in the same cases. rSE can overshoot in bonds to a metal with an empty d shell. In 76 adsorptions on covalent faces, mostly weak ones (with a median of 0.4 eV), correcting a cluster to CCSD(T) moved RPA+rSE by 0.03 eV (6%) on average, and the RPA alone lay 0.09 eV (17%) from the result. In tests of convergence alone, a finer mesh or a higher response cutoff moved the RPA by 0.01 eV (1%) on average.", "the functionals": "Against 25 measured energies of small molecules on bare MgO, TiO₂ and ZnO, r²SCAN+rVV10 passed our check. It missed them by 0.12 eV on average (20% of their mean), always binding too strongly, and changes between like cases by 0.08 eV (23%). The other methods' errors in the energies were 9% in rev-vdW-DF2, 17% in RPBE-D3, 24% in HSE06-D3 and 19% in ωB97M-V. None of those adsorbates had F, so this case counts as unchecked. In 76 adsorptions of molecules on silicon and, less often, its oxide and nitride, mostly weak ones, the mean differences from our values corrected to CCSD(T) were 8% (0.05 eV) for r²SCAN+rVV10, 10% for rev-vdW-DF2, 12% for ωB97M-V, 15% for RPBE-D3 and 17% for HSE06-D3. In 70 random cases, two searches that were at least as thorough as this one differed by over 0.05 eV in five (by up to 1.2 eV, or about 50%), and in a sixth only one of them found a minimum with the molecule whole. So a lower structure is missed in a few per cent or more. In 25 cases, 1.3 to 2 times the area moved the energy by 0.02 eV on average (1%), and 0.19 at most. In 27 cases on nine crystalline faces, a slab half as thick again moved it by 0.01 eV on average (1%) and 0.08 at most, but on rutile TiO₂(110) the thickness moved it by up to 0.3 eV (12%)."}, "notes": ["In r²SCAN+rVV10 the search also met a lower product of a reaction, so the whole adsorbate is at best metastable."], "doubts": ["Some of these results are doubtful; see the notes after them."], "adsorption_energy_eV": {"RPA+rSE": -0.36, "RPA": -0.2, "r²SCAN+rVV10": -0.43, "rev-vdW-DF2": -0.31, "RPBE-D3": -0.19, "HSE06-D3": -0.33, "ωB97M-V": -0.33}, "agreement": "All the methods agree on the sign.", "parts_of_RPA+rSE_eV": {"without_correlation": 0.39, "RPA_correlation": -0.59, "single_excitations": -0.16}, "structure": {"about": "In Å, from the slab's nearest atom, with z along the outward normal.", "cell_ang": [[11.97, 0.0, 0.0], [-4.981, 11.115, 0.0], [0.0, 0.0, 26.0]], "adsorbate": ["F -1.04 -0.87 2.02", "H -0.43 -0.38 1.41"], "nearest_atoms_of_the_slab": ["O 0.00 0.00 0.00", "Zr -1.40 -1.83 -0.21", "O -2.51 0.15 0.04", "O 0.18 -2.73 0.58", "Zr -1.33 1.73 -0.55", "Zr 1.85 0.45 -0.81", "O 0.69 2.28 -0.68", "O -2.59 -3.64 0.08", "O -0.44 -2.42 -1.88", "O 2.28 -1.55 -1.34"]}, "notes_on_the_results": {"doubts": ["Single excitations make 45% or more of RPA+rSE's value, and in such cases it has mostly bound more strongly than CCSD(T), by about a quarter."]}, "run_times": ["the RPA on PBEsol's orbitals, in the DFT code (110 atoms): 62 s on one H200.", "the RPA on PBEsol's orbitals, in the DFT code, 2 runs (2 to 108 atoms): 12 to 62 s each on one H100."]}